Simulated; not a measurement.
{"formula": "EuCuTeO6", "space_group": "P-31c", "property": "magnetic ordering temperature, exchange couplings and magnons", "method": {"name": "r²SCAN+U (U = 5.4 eV on Eu) linear response, with a classical Monte Carlo", "program": "The DFT code and UppASD 6.0.2", "known_error": "Our tests had too few crystals with such spins to give its error."}, "notes": ["These values belong to the calculated collinear order, which may well not be the real one, and another order would have others.", "The spins are turned slightly, with all the electrons free to relax, and the energy is mapped on E = −Σ J e·e over pairs of unit vectors, so a positive J favours parallel spins.", "The response is on a k-mesh of 54 points, with 372 empty bands and a smearing of 0.05 eV.", "The Curie–Weiss temperature is much rougher than an ordering temperature, and can have the wrong sign where couplings compete.", "With a U the couplings and magnons may still be too strong. Classical spins order too low, which can hide that in the temperature.", "On Cu, r²SCAN's magnons are probably too high, as Sr₂CuO₂Cl₂'s are by over half.", "The values leave out spin–orbit coupling.", "The remaining notes are on the crystal's structure and ground state.", "r²SCAN puts Eu's filled 4f levels too high, which narrows the gap of a compound of divalent Eu or closes it, and its volume can be 5% too small. It also binds trivalent Eu too weakly, by about 0.6 eV for each Eu atom beyond its usual error, in our test against measurement.", "Beside the open 4f shell of trivalent Ce, Eu or Yb, the gap in r²SCAN usually opens at the 4f levels, and was 4 to 8 times too narrow in our tests on five oxides.", "r²SCAN can choose the wrong magnetic order, or give one to a crystal that really has none."], "caution": "Some of these results are doubtful; see the notes after them.", "values": {"neel_temperature_K": null}, "structure": {"cell": {"a": 5.1, "c": 10.071}, "sites": [["Eu", "2b", 0, 0, 0], ["Cu", "2c", "1/3", "2/3", 0.25], ["Te", "2d", "2/3", "1/3", 0.25], ["O", "12i", 0.0079, 0.3708, 0.6423]], "relaxed_in": "r²SCAN", "starting_structure": "a guess, made by putting other elements into another crystal's structure, and relaxing or resizing it with learned potentials"}, "ground_state": {"method": "r²SCAN", "program": "dft", "energy_above_hull_meV_per_atom": 0, "magnetic_order": "antiferromagnetic"}, "notes_on_the_results": {"notes": ["None of the figures below is given as a value, since its Eu has the moment of the trivalent ion, whose real orbital moment cancels its spin, so that the real crystal may lack the model's spins on Eu.", "In this calculation it is an insulator. Its spins are Eu 6.00 and Cu 1.97 μB, with what they induce around them. The moment on O (0.14 μB) counts as induced, and not as a spin.", "The chief couplings in meV, each with the first atom's number of such neighbours and how their spins lie: Eu–Cu +1.64 (2 at 3.87 Å, parallel), −0.09 (4 at 3.87 Å, opposed), +0.21 (2 at 6.40 Å, parallel), +0.05 (2 at 6.40 Å, parallel), −0.04 (2 at 6.40 Å, parallel); Cu–Cu −0.27 (4 at 5.10 Å, opposed), −0.07 (2 at 5.10 Å, parallel), −0.05 (4 at 5.83 Å, half opposed), +0.03 (2 at 5.83 Å, opposed), −0.39 (6 at 7.75 Å, parallel).", "All of one atom's couplings add up to: Eu +4.11, Cu +2.83 meV. In such a sum each counts as positive where it favours this order. The model fades them out between 7 and 14 Å, and each sum is of the faded ones, though the chief couplings are given whole. Pairs that the crystal's symmetry relates have different couplings in this order, which no Heisenberg model on a rigid lattice would give. One cause may be that the order strains the cell, so that the pairs' lengths differ from those listed by up to 0.03 Å. The couplings are therefore averaged, and then add up to: Eu −0.52, Cu −2.30 meV. In the model, parallel spins lie 1.4 meV per spin below this order, with the structure held.", "Cooled in UppASD, the model ends in a spiral or canted state, 1.8 meV per spin below this order. In that state the Eu–Cu pairs at 3.87 Å that are opposed in this order have a mean cosine of +0.52, and the Cu–Cu pairs at 7.75 Å that are parallel in this order have a mean cosine of −0.46. That is for the averaged couplings. With those that were calculated, a small turn lowers this order's energy markedly, so a canted state or another order may lie lower.", "In a classical Monte Carlo (UppASD) the cooled state orders at 3.2 K, against 10 K in mean field. That state isn't the collinear order that was calculated. Couplings from small turns may not hold so far from the calculated order, so they suggest only that turning some spins would lower it. The Curie–Weiss temperature is +6.1 K for these classical spins.", "In our tests this response put near neighbours' couplings up to about 4 meV too far in favour of the order that it started from. With couplings as weak as these, that can decide whether the order is stable, and raise its temperature and its magnons' energies and speeds.", "With the same couplings, quantum spins that all had one S would have mean-field and Curie–Weiss temperatures (S + 1)/S times as large as these classical ones. But the model's moments differ in size, and if the real spins do too, no such factor holds.", "The remaining notes are on the crystal's structure and ground state.", "Its Eu has a moment of about 6 μB, which marks it as trivalent, or nearly so. The real trivalent ion has no moment in its ground state, since its orbital moment, which is left out here, cancels its spin. r²SCAN also puts its one empty majority-spin 4f level at or just above the Fermi level, which closes any real gap or makes it far too narrow.", "In its magnetic order, a distortion strains the crystal by up to 0.3% and shifts atoms by up to 0.02 Å, which is averaged out in the structure that is given.", "The ground state's band edges weren't searched for again with spin–orbit coupling, so its gap with that may be too wide."]}, "run_times": {"this_property": ["r²SCAN+U single point (36 atoms, 45 k-points, spin-polarised, light settings): 22 s on 16 vCPUs (Intel Xeon).", "r²SCAN+U single point with exchange couplings (36 atoms, 54 k-points, spin-polarised): 22 min on 32 vCPUs (Intel Xeon).", "UppASD, classical Heisenberg Monte Carlo temperature scan with the model's ground state (8 spins and 824 couplings per cell, supercells of some thousands of spins): 42 s on 16 vCPUs (AMD EPYC).", "Together these used 12 vCPU-hours."]}}